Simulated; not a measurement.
{"formula": "Cs3Cr2Cl9", "space_group": "P6_3/mmc", "property": "surface energy and band edges", "of": {"face": "(0 0 0 1)", "termination": "Cs, with 3 Cl at 0.25 Å beneath it as cut"}, "method": {"name": "r²SCAN+U+rVV10 (U = 1 eV on Cr) on a slab, with HSE06 for the band edges that are marked so", "program": "dft", "known_error": "Magnets with a gap are untested, and on ten faces of other crystals ionisation energies were on average 0.8 eV too low in r²SCAN and 0.4 eV off in HSE06, and up to 1.7 and 1.1 too low. No slab in those tests had a U."}, "notes": ["The slab was started in the crystal's magnetic order, and no other was tried at the face.", "The moments are sizes, for each element's outermost atoms, however deep those lie. Each is within a sphere whose radius is about 0.4 of its atom's shortest bond, so a change in that bond at the face changes the value by that alone.", "The cut breaks 13.5 Cs–Cl (3.56 Å) bonds per nm², for the two new faces together.", "With a U, the d or f electrons at a face may have several states, and no other was sought.", "The slab is bare and stoichiometric. A learned potential (PET-OMat) chose its cut and starting positions, from which r²SCAN+U+rVV10 relaxed it, with its middle held. A reconstruction may have been missed.", "The remaining notes are on the crystal's structure and ground state.", "In our tests on five chlorides and bromides, the gap in r²SCAN with a U was up to 1.5 eV too narrow.", "r²SCAN+U+rVV10 can choose the wrong magnetic order, or give one to a crystal that really has none."], "values": {"surface_energy_J_per_m2": 0.19, "ionisation_energy_eV": 6.78, "electron_affinity_eV": 3.93, "ionisation_energy_hse06_eV": 7.52, "electron_affinity_hse06_eV": 3.43, "gap_at_face_eV": 2.85, "tensile_surface_stress_averaged_over_directions_N_per_m": 0.1, "outer_atoms_move_out_from_slab_middle_A": {"Cs": -0.1}, "moment_within_spheres_of_topmost_atoms_μB": {"Cr": 2.68}, "their_moment_within_spheres_in_the_crystal_μB": {"Cr": 2.68}}, "structure": {"cell": {"a": 7.155, "c": 17.73}, "sites": [["Cs", "2b", 0, 0, 0.25], ["Cs", "4f", "1/3", "2/3", 0.0771], ["Cr", "4f", "1/3", "2/3", 0.661], ["Cl", "6h", 0.5159, 0.0318, 0.25], ["Cl", "12k", 0.1776, 0.3552, 0.5914]], "relaxed_in": "r²SCAN+U+rVV10 (U = 1 eV on Cr)", "starting_structure": "a measured one from the Crystallography Open Database", "slab": {"atoms": 112, "thickness_A": 35.5, "surface_cell": {"a": 7.16, "b": 12.39, "gamma": 90.0}}}, "ground_state": {"method": "r²SCAN+U+rVV10", "program": "dft", "energy_above_hull_meV_per_atom": 0, "magnetic_order": "antiferromagnetic"}, "run_times": {"this_property": ["The learned potential PET-OMat, first guess at the structure, which DFT may not use (56 atoms): 15 s on 4 vCPUs (AMD EPYC).", "The learned potential PET-OMat, screening and relaxations of candidate slabs, 5 runs: from 8 s (at most 96 atoms) to 6.4 min (at most 200 atoms, 8 faces) on 16 vCPUs, summing to 11 min.", "r²SCAN+U+rVV10 relaxation in a fixed cell, 5 runs (spin-polarised, cell with vacuum): from 27 s (56 atoms, 3 k-points, 4 steps) to 4.6 min (112 atoms, 6 k-points, 2 steps) on 16 vCPUs, summing to 12 min.", "r²SCAN+U+rVV10 relaxation in a fixed cell (168 atoms, 2 k-points, spin-polarised, cell with vacuum, 6 steps): 6.5 min on 32 vCPUs (Intel Xeon).", "r²SCAN+U+rVV10 single point, 12 runs (spin-polarised): from 9 s (56 atoms, 2 k-points, cell with vacuum) to 7.0 min (168 atoms, 4 k-points, cell with vacuum) on 16 vCPUs, summing to 23 min.", "r²SCAN+U+rVV10 single point with band energies, 3 runs (6 k-points, spin-polarised): from 16 s (56 atoms, bands at 1 k-point) to 12 min (112 atoms, bands at 14 k-points, cell with vacuum) on 16 vCPUs, summing to 16 min.", "r²SCAN+U+rVV10 single point with band energies (168 atoms, 4 k-points, bands at 10 k-points, spin-polarised, cell with vacuum): 11 min on 32 vCPUs (Intel Xeon).", "HSE06 single point with band energies (56 atoms, 4 k-points, bands at 2 k-points, spin-polarised): 1.7 min on 32 vCPUs (AMD EPYC).", "HSE06 single point, 3 runs (spin-polarised, cell with vacuum): from 93 s (56 atoms, 2 k-points) to 9.2 min (112 atoms, 1 k-point) on 16 vCPUs, summing to 14 min.", "Together these used 31 vCPU-hours.", "These runs were for 3 cuts of its faces together."]}}